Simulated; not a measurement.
{"formula": "Sc2Zr", "space_group": "C2/m", "property": "relaxed structure and formation energy", "method": {"name": "r²SCAN", "program": "dft", "known_error": "On alloys and other crystals with few anions or none in our tests, it missed measured formation enthalpies by 0.05 eV per atom and volumes by 1.5% on average. Its competing phases and elements may have used any of our builds. Put on one zero, their energies agreed within 0.13 meV per atom in nine of ten, but about one magnetic run in fifty ended in another state."}, "notes": ["A learned potential took the relaxation's first steps, and DFT finished it. No distortion of lower symmetry was looked for, except any that an order of spins or orbitals brings, so the crystal may be unstable against one.", "The hull is built from a list of measured and predicted phases of these elements, in the same method. Most of those were relaxed by a learned potential and then loosely by DFT, which in a few left the potential's cell as it was.", "In our tests the cohesive energies of 22 transition metals missed by 0.4 eV per atom on average, and a compound carries its elements' errors in proportion.", "The states at the Fermi level are averaged over about 0.1 eV.", "A label such as Sc1 counts that element's sites, in the structure's order.", "The formation energy is relative to hcp Sc (ferromagnetic in r²SCAN, unlike the real metal; the moments lower that metal by about 40 meV per Sc atom) and ω-Zr (lower in r²SCAN than its usual form).", "Our list of phases has no other structure of this formula, so none was compared.", "The relaxed crystal is itself among the listed phases, one from the Materials Project."], "caution": "Some of these results are doubtful; see the notes after them.", "values": {"formation_energy_eV_per_atom": -0.002, "energy_above_hull_meV_per_atom": 5, "cohesive_energy_eV_per_atom": 4.58, "band_gap_eV": 0.0, "states_at_fermi_level_per_eV_per_atom": 0.81, "unenhanced_sommerfeld_coefficient_mJ_per_K2_per_mol_of_atoms": 1.91, "density_g_per_cm3": 4.13, "volume_Å3_per_atom": 24.25, "magnetic_order": "ferromagnetic", "kind_of_order_is_decided_in_this_method": false, "net_moment_μB_per_formula_unit": 0.6, "dimensions_of_bonding": 3, "is_polar": false, "nearest_neighbours_Å": {"Zr–Zr": 3.1, "Sc–Sc": 3.11, "Sc–Zr": 3.14}, "neighbours": {"Sc1": "8 Sc at 3.11 to 3.34 Å and 4 Zr (2 at 3.21 and 2 at 3.25 Å) [anticuboctahedron]", "Sc2": "5 Zr (2 at 3.14, 2 at 3.29 and 1 at 3.33 Å) and 7 Sc at 3.22 to 3.32 Å [anticuboctahedron]", "Zr": "3 Zr (1 at 3.10 and 2 at 3.29 Å) and 9 Sc at 3.14 to 3.33 Å [anticuboctahedron]"}, "lowest_mixture_of_other_formulas": [{"formula": "Sc", "share_of_atoms": 0.625}, {"formula": "ScZr8", "space_group": "P6/mmm", "share_of_atoms": 0.375, "formation_energy_eV_per_atom": -0.02, "structure_is_by_analogy": true}], "energy_above_that_mixture_meV_per_atom": 5}, "structure": {"cell": {"a": 11.899, "b": 3.29, "c": 7.644, "beta": 103.48}, "sites": [["Sc", "4i", 0.134, 0, 0.0297], ["Sc", "4i", 0.1922, 0, 0.6378], ["Zr", "4i", 0.4783, 0, 0.6921]], "relaxed_in": "r²SCAN", "before_relaxation": {"source": "a calculated one from the Materials Project", "space_group": "C2/m", "cell": {"a": 11.918, "b": 3.29, "c": 7.651, "beta": 103.42}, "sites": [["Sc", "4i", 0.1337, 0, 0.0297], ["Sc", "4i", 0.1924, 0, 0.638], ["Zr", "4i", 0.4783, 0, 0.6916]]}}, "notes_on_the_results": {"notes": ["The magnetic order is undecided, since the lowest states are too close to rank with confidence. DFT often gives a metal weak moments that the real one lacks, so this one's may not be real."]}, "run_times": {"relaxation_and_ground_state": ["r²SCAN single point, 29 runs: from 8 s (6 atoms, 240 k-points, light settings) to 4.6 min (24 atoms, 72 k-points, spin-polarised, light settings) on 4 vCPUs, summing to 28 min.", "r²SCAN single point, 5 runs (12 atoms, spin-polarised, light settings): from 8 s (144 k-points) to 21 s (135 k-points) on 16 vCPUs, summing to 83 s.", "r²SCAN relaxation (6 atoms, 288 k-points, spin-polarised, 5 steps): 13 s on 16 vCPUs (AMD EPYC).", "r²SCAN single point, 2 runs (12 atoms, spin-polarised, light settings): 4.2 min (120 k-points) and 6.0 min (144 k-points) on 4 vCPUs (Intel Xeon Platinum 8488C).", "r²SCAN single point with band energies (6 atoms, 768 k-points, bands at 447 k-points, spin-polarised): 74 s on 4 vCPUs (Intel Xeon 6975P-C).", "Together these used 3.1 vCPU-hours."]}}